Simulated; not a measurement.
{"formula": "Y6VO12", "space_group": "R-3", "property": "surface energy and work function", "of": {"face": "(2 1 -3 1)", "termination": "O, with O at 0.25 Å and 2 O at 0.39 Å beneath it as cut"}, "method": {"name": "r²SCAN on a slab", "program": "dft", "known_error": "In our r²SCAN tests on four faces of Fe and Ni, work functions were 0.25 to 1.0 eV too low, and Fe's mean surface energy matched measurement; other magnets' are untested."}, "notes": ["The slab was started in the crystal's magnetic order, and no other was tried at the face.", "The surface stress is rough: in our test on one face of a metal, it went from 0.8 to 1.9 N/m with the mesh and the thickness.", "The cut breaks 12.0 Y–O (2.19 to 2.50 Å) and 2.4 V–O (1.91 Å) bonds per nm², for the two new faces together.", "The slab is bare and stoichiometric. A learned potential (PET-OMat) chose its cut and starting positions, from which r²SCAN relaxed it. A reconstruction may have been missed, and no other thickness was tried.", "The remaining notes are on the crystal's structure and ground state.", "r²SCAN can give a metal moments that are too large, or that the real one lacks, and can choose the wrong order."], "caution": "Some of these results are doubtful; see the notes after them.", "structure": {"cell": {"a": 9.662, "c": 9.26}, "sites": [["Y", "18f", 0.0521, 0.2626, 0.6509], ["V", "3a", 0, 0, 0], ["O", "18f", 0.0377, 0.2252, 0.4023], ["O", "18f", 0.0424, 0.1847, 0.891]], "relaxed_in": "r²SCAN", "starting_structure": "a calculated one from the Alexandria database", "slab": {"atoms": 76, "thickness_A": 12.0, "surface_cell": {"a": 6.38, "b": 13.38, "gamma": 102.2}}}, "values": {"surface_energy_J_per_m2": 0.67, "work_function_eV": null, "tensile_surface_stress_averaged_over_directions_N_per_m": 1.7, "outer_atoms_move_out_from_slab_middle_A": {"O": -0.24}}, "ground_state": {"method": "r²SCAN", "program": "dft", "energy_above_hull_meV_per_atom": 99, "magnetic_order": "ferromagnetic"}, "notes_on_the_results": {"notes": ["The crystal has next to no gap, but the slab has one of 0.60 eV, and its Fermi level is taken at the middle of that. So its levels are unreliable, and aren't given as values.", "By its gap, even the slab's middle seems to have lost the crystal's carriers. So the surface energy and stress may depend on the slab's thickness, and needn't be a thick crystal's.", "The remaining notes are on the crystal's structure and ground state.", "The ground state's Fermi level lies about 0.1 eV below a gap of about 2.1 eV, with 1 hole between them for every 19 atoms. The crystal's carriers and moments are those of holes in its anions' p bands. A functional without exact exchange spreads such holes too far, and so can a hybrid on the same symmetric structure. A real crystal would probably trap them, on single anions or in bonds between two, and not be a magnetic metal."]}, "run_times": {"this_property": ["The learned potential PET-OMat, first guess at the structure, which DFT may not use (19 atoms): 9 s on 4 vCPUs (Intel Xeon).", "The learned potential PET-OMat, screening and relaxations of candidate slabs, 5 runs: from 9 s (at most 96 atoms) to 4.5 min (at most 96 atoms, 13 faces) on 16 vCPUs, summing to 13 min.", "r²SCAN relaxation in a fixed cell, 2 runs (spin-polarised, cell with vacuum, 14 steps): 6.0 min (76 atoms, 18 k-points) and 7.0 min (114 atoms, 12 k-points) on 16 vCPUs (AMD EPYC).", "r²SCAN single point, 3 runs (spin-polarised): from 1.9 min (19 atoms, 945 k-points) to 5.9 min (114 atoms, 27 k-points, cell with vacuum) on 16 vCPUs (AMD EPYC), summing to 12 min.", "r²SCAN single point (19 atoms, 990 k-points, spin-polarised): 6 s on one H100 GPU.", "r²SCAN single point (38 atoms, 81 k-points, spin-polarised, cell with vacuum): 9.5 min on 16 vCPUs (Intel Xeon).", "r²SCAN single point (19 atoms, 891 k-points, spin-polarised): 6.2 min on 4 vCPUs (Intel Xeon 6975P-C).", "r²SCAN single point with band energies, 2 runs (spin-polarised, cell with vacuum): 5.8 min (76 atoms, 45 k-points, bands at 17 k-points) and 6.9 min (114 atoms, 27 k-points, bands at 11 k-points) on 16 vCPUs (AMD EPYC).", "r²SCAN relaxation in a fixed cell (38 atoms, 36 k-points, spin-polarised, cell with vacuum, 7 steps): 3.0 min on 16 vCPUs (AMD EPYC).", "Together these used 17 vCPU-hours and 6 s of an H100.", "These runs were for 3 cuts of its faces together."]}}